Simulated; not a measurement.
{"subject": "Diffusion of one Ti adatom on Ni(100)", "series": ["Adatoms on Ni(100), in which the adatom changes", "Ti adatoms on metals' fcc (100) faces, in which the substrate's metal changes"], "substrate": "The cell has Ni₈₀ and one adatom, in 10.05 × 10.05 Å at 90°, and is 23.0 Å high. It was cut from the fcc crystal (a = 3.554 Å in RPBE), with close-packed rows along x, and its lowest 32 atoms are held. In RPBE the slab's moments of over 0.3 μB are all parallel. The clean slab was relaxed in each semilocal method, also from one random shake, which found nothing lower by over 0.02 eV. No other reconstruction was tried, whatever the real face does.", "method": {"RPBE": "Plane-wave PAW in the DFT code, with a cutoff of 420 eV (the middle of a smooth one), 3 × 3 k-points centred on Γ, Gaussian smearing of 0.15 eV extrapolated to zero, and a dipole correction. Spin is collinear, with a free moment. Each site and saddle is converged to 0.03 eV/Å on DFT's own forces, and each saddle's DFT curvature along its path is negative or nearly zero, unless a doubt says otherwise. Forces had an SCF tolerance of 1e-6 eV an atom, which is looser than the default. Each energy had the default, and the program's search for lower electronic states. In a magnetic slab that search keeps the order of the slab's moments.", "r²SCAN+rVV10": "Converged in the same way at its own lattice constant (-2.5%), with a cutoff of 510 eV. Its points began at RPBE's, and it had no search of its own for other sites or paths.", "search": "The learned potential PET-OMat-S v1.0.0, corrected to this case's 19 RPBE points, proposed the structures. From 5 unlike places it found 1 site and traced 1 path between sites, and 2 exchanges with one surface atom, of which DFT followed the lowest if it came within about 0.6 eV of the hops. Every energy here is DFT's, but which sites a saddle joins, and the stability of each point in other directions, rest on that corrected potential.", "left_out": "The energies have no zero-point or thermal part, and no spin–orbit coupling. The cell is neutral, and the surface has no defects but those named."}, "known_errors": ["Against 87 measured barriers on flat faces, mostly of metals, r²SCAN+rVV10's median error is 26% (0.08 eV), more often too high than too low, which misses our mark of 20%. Between cases that share an adatom or a substrate and differ by over 0.1 eV, it has the right order in 169 of 186 pairs, with a mean error of 47% of the mean difference. The measurements have errors too, and those of different laboratories sometimes differ severalfold. On the 67 that all three have, the median errors are 25% in r²SCAN+rVV10, 26% in PBEsol and 19% in RPBE.", "Against 26 measured adsorption energies of metal atoms, nearly all on metals, r²SCAN+rVV10's median error is 26% (0.53 eV; always guessing the measured median gives 15%), and it binds too strongly in 21. That misses our mark of 10%.", "A harder search from other starts, begun on another potential, was made for 24 random cases of this sort. It changed none of 31 barriers by over 0.03 eV, and 2 more had a value in only one of the searches. Rearranged structures are only met by chance, and it met one over 0.1 eV below the usual search's lowest in 1 of those cases. In one its lowest site was 1.6 eV (20%) higher.", "In 15 random cases on flat metals, two more layers with a finer k-mesh and more vacuum changed barriers by a mean of 0.01 eV (2% of their mean size) and at most 0.03 eV, and adsorption energies by a mean of 0.04 eV (1% or less of their mean size) and at most 0.14 eV. In 1 case the larger cell gave no barrier. In one more the two cells' lowest sites were unlike structures, 2.8 eV apart.", "In 11 random cases on flat metals, a wider cell changed barriers by a mean of 0.01 eV (3% of their mean size) and at most 0.07 eV, and adsorption energies by a mean of 0.04 eV (1% of their mean size) and at most 0.11 eV. In one more the two cells' lowest sites were unlike structures, 1.1 eV apart."], "meanings": "An adsorption energy is from the clean slab and the free atom, and is negative where the atom binds. A barrier for hopping is the highest saddle on the lowest route that was found from the adatom's lowest site to a copy of it, less that site's energy. A structure counts as rearranged, and not as a site, if an atom of the slab has left its place, or if the adatom lies over 2 Å below where it would touch the slab from above (by covalent radii). In an exchange the adatom takes a surface atom's place, and that atom becomes the adatom. Its barrier also counts from the lowest site.", "energies_eV": {"barrier for hopping, in the easiest direction": {"RPBE": 0.607, "r²SCAN+rVV10": 0.526}, "barrier for exchange with a surface atom": {"RPBE": 0.936, "r²SCAN+rVV10": 1.173}, "adsorption energy": {"RPBE": -5.192, "r²SCAN+rVV10": -5.344}}, "rates_per_second": {"about": "At 25, 100, 250 and 400 °C, for crossing one copy of that saddle from the site that its barrier counts from, by transition-state theory with no tunnelling or recrossing. Every method takes RPBE's prefactors, which treat the adatom alone, on a held slab, as a quantum harmonic oscillator. The prefactors haven't been checked against measurements, and an error of 0.1 eV in a barrier changes a rate 49-fold at 25 °C and 5.6-fold at 400 °C.", "hopping, in the easiest direction": {"prefactor": "2.9e12, 2.9e12, 2.9e12, 2.9e12 (from vibrations of 4.1, 4.1 and 7.0 THz at the site, and 5.4 and 7.4 THz across the saddle)", "RPBE": "1.6e2, 1.9e4, 4.2e6, 8.4e7", "r²SCAN+rVV10": "3.8e3, 2.3e5, 2.5e7, 3.4e8"}, "exchange with a surface atom": {"prefactor": "2.9e12, 2.9e12, 2.9e12, 2.9e12 (assumed to be that for hopping in the easiest direction, so these rates may be tenfold off or more)", "RPBE": "4.4e-4, 6.7e-1, 2.8e3, 2.9e5", "r²SCAN+rVV10": "4.4e-8, 4.2e-4, 1.5e1, 4.9e3"}}, "routes_in_RPBE": {"barrier for hopping, in the easiest direction": "Routes of this height span the whole plane. On the corrected potential one of them has 1 move, of 2.5 Å, and advances by (2.5, 0.0) Å.", "barrier for exchange with a surface atom": "On the corrected potential the Ni atom that is pushed out ends 3.5 Å from where the adatom was."}, "sites_and_saddles_in_RPBE": {"lowest site": {"place": "a fourfold hollow", "nearest_neighbours_A": "4 Ni at 2.31", "height_over_the_clean_slab's_outermost_atom_A": 1.48, "most_displaced_atom_of_the_slab": "Ni, by 0.06 Å", "adatom's_Bader_charge_e": 1.05, "adatom's_Hirshfeld_moment_muB_along_the_top_layer's": -0.46, "change_in_the_work_function_eV": -0.8, "atoms_around_the_adatom_A": "Ti 0.00 0.00 0.00; Ni -1.28 1.28 -1.43; Ni 1.28 1.28 -1.43; Ni 1.28 -1.28 -1.43; Ni -1.28 -1.28 -1.43; Ni 0.00 0.00 -3.18; Ni 0.00 2.52 -3.20; Ni 2.52 0.00 -3.20; Ni -2.52 0.00 -3.20; Ni 0.00 -2.52 -3.20"}, "saddle of the hop": {"energy_over_the_lowest_site_eV": 0.607, "place": "a bridge", "nearest_neighbours_A": "2 Ni at 2.12", "height_over_the_clean_slab's_outermost_atom_A": 1.52, "most_displaced_atom_of_the_slab": "Ni, by 0.16 Å", "adatom's_Bader_charge_e": 1.04, "adatom's_Hirshfeld_moment_muB_along_the_top_layer's": -0.6, "change_in_the_work_function_eV": -0.81, "adatom's_rough_share_of_the_motion_along_the_path": 0.95, "atoms_around_the_adatom_A": "Ti 0.00 0.00 0.00; Ni 1.40 0.00 -1.58; Ni -1.40 0.00 -1.58; Ni -1.25 2.46 -1.46; Ni 1.25 2.46 -1.46; Ni -1.25 -2.46 -1.46; Ni 1.25 -2.46 -1.46; Ni 0.00 1.27 -3.24; Ni 0.00 -1.27 -3.24; Ni -3.80 0.00 -1.54; Ni 3.80 0.00 -1.54"}, "saddle of the exchange": {"energy_over_the_lowest_site_eV": 0.936, "nearest_neighbours_A": "1 Ni at 2.18, 2 Ni at 2.25, 1 Ni at 2.60", "height_over_the_clean_slab's_outermost_atom_A": 0.95, "most_displaced_atom_of_the_slab": "Ni, by 1.31 Å, with its neighbours 1 Ti at 2.18, 2 Ni at 2.25 Å", "adatom's_Bader_charge_e": 1.14, "adatom's_Hirshfeld_moment_muB_along_the_top_layer's": -0.4, "change_in_the_work_function_eV": -0.32, "adatom's_rough_share_of_the_motion_along_the_path": 0.28, "atoms_around_the_adatom_A": "Ti 0.00 0.00 0.00; Ni -1.54 -1.53 -0.20; Ni 1.85 -0.84 -0.96; Ni -0.84 1.85 -0.96; Ni 1.72 1.72 -0.93; Ni 0.45 0.45 -2.62; Ni 0.45 -2.03 -2.59; Ni -2.03 0.45 -2.59; Ni -0.69 -3.49 -0.93; Ni -3.49 -0.69 -0.93; Ni 1.76 -3.31 -0.96; Ni -3.31 1.76 -0.96; Ni -2.03 -2.03 -2.61; Ni 2.98 0.49 -2.70; Ni 0.49 2.98 -2.70"}, "end of the exchange": {"nearest_neighbours_A": "1 Ni at 2.41, 2 Ni at 2.51, 1 Ni at 2.58, 4 Ni at 2.59, 1 Ni at 2.63", "height_over_the_clean_slab's_outermost_atom_A": 0.2, "most_displaced_atom_of_the_slab": "Ni, by 2.49 Å, with its neighbours 1 Ni at 2.38, 2 Ni at 2.41, 1 Ti at 2.41 Å", "place": "in the place of the atom that it pushed out", "adatom's_Bader_charge_e": 1.3, "adatom's_Hirshfeld_moment_muB_along_the_top_layer's": -0.44, "change_in_the_work_function_eV": -0.28, "atoms_around_the_adatom_A": "Ti 0.00 0.00 0.00; Ni -1.36 -1.36 1.46; Ni -0.03 2.50 -0.21; Ni 2.51 -0.03 -0.21; Ni -2.58 -0.04 -0.15; Ni -0.04 -2.58 -0.15; Ni 1.21 -1.28 -1.90; Ni -1.28 1.21 -1.90; Ni 1.23 1.23 -1.92; Ni -1.29 -1.29 -1.90; Ni 2.46 2.46 -0.19; Ni -2.52 2.45 -0.19; Ni 2.46 -2.52 -0.19; Ni -2.57 -2.57 -0.19; Ni -0.03 -0.04 -3.69"}}, "clean_surface": {"work_function_eV": {"RPBE": 4.72, "r²SCAN+rVV10": 5.06}, "top_layer's_d_band_centre_from_the_Fermi_level_eV": {"RPBE": {"Ni": -1.35}}, "largest_Hirshfeld_moment_of_an_atom_muB": {"RPBE": 0.75, "r²SCAN+rVV10": 0.79}}, "free_atom": {"moment_muB": {"RPBE": 3.7, "r²SCAN+rVV10": 4.0}, "note": "Each is that method's lowest state, while the real atom has 2 unpaired electrons (by ASE's table)."}, "run_times": ["r²SCAN+rVV10 relaxation of a bulk metal in the DFT code (1 atoms): 9 s on 8 vCPUs (AMD EPYC).", "r²SCAN+rVV10 relaxation of a clean slab (80 atoms): 512 s on 16 vCPUs (AMD EPYC).", "RPBE relaxation of a bulk metal in the DFT code (1 atoms): 8 s on 8 vCPUs (AMD EPYC).", "RPBE relaxation of a clean slab, 2 runs (80 atoms): 27 to 224 s each on 16 vCPUs (AMD EPYC).", "search for sites and paths on the learned potential PET-OMat-S v1.0.0 (81 atoms): 96 s on 8 vCPUs (Intel Xeon).", "RPBE single points that steer the search in the DFT code, 4 runs (81 atoms): 16 to 34 s each on one H100.", "search for sites and paths on the learned potential PET-OMat-S v1.0.0, corrected to the DFT points so far, 3 runs (81 atoms): 87 to 187 s each on 8 vCPUs (AMD EPYC, Intel Xeon).", "RPBE points that settle a minimum, and its search for lower states, in the DFT code, 2 runs (81 atoms): 36 to 52 s each on one H100.", "RPBE points that settle a saddle, and its search for lower states, in the DFT code, 2 runs (81 atoms): 41 to 67 s each on one H100.", "RPBE single point of a clean slab, with the search for lower states, in the DFT code (80 atoms): 217 s on 16 vCPUs (AMD EPYC).", "RPBE states of a free atom in the DFT code (1 atoms): 65 s on 8 vCPUs (AMD EPYC).", "RPBE single points for the adatom's vibrations in the DFT code, 2 runs (81 atoms): 34 to 52 s each on one H100.", "r²SCAN+rVV10 single point of a clean slab, with the search for lower states, in the DFT code (80 atoms): 424 s on 16 vCPUs (AMD EPYC).", "r²SCAN+rVV10 states of a free atom in the DFT code (1 atoms): 75 s on 8 vCPUs (AMD EPYC).", "r²SCAN+rVV10 points that settle a minimum, and its search for lower states, in the DFT code (81 atoms): 61 s on one H100.", "r²SCAN+rVV10 points that settle a saddle, and its search for lower states, in the DFT code, 2 runs (81 atoms): 84 s each on one H100."]}